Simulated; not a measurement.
{"formula": "K3Tl2InI6", "space_group": "C2/m", "property": "electric field gradients and quadrupole couplings", "method": {"name": "r²SCAN+rVV10", "program": "dft", "known_error": "In our tests on 74 crystals, 83 quadrupole couplings of various elements lay typically 10% from the measured ones, and within 25% four times in five, though small ones can be far off."}, "notes": ["The gradients are for atoms at rest. Vzz is the tensor's principal value of largest size. A coupling is the size of eQVzz/h, for the isotope's tabulated quadrupole moment Q (Stone, IAEA, INDC(NDS)-0833, 2021). A site's number counts its element's sites in the structure's order.", "Spin–orbit coupling is left out, which can move the gradients at and beside Tl, In and I. In our tests it moved some heavy elements' by next to nothing, and Bi's in Bi₂Se₃ by over half.", "We haven't compared a gradient at Tl with measurement, so the known error doesn't cover it.", "The remaining notes are on the crystal's structure and ground state.", "Without spin–orbit coupling, the gap in r²SCAN+rVV10 of a halide of Tl or Pb is typically about 10% too narrow.", "With spin–orbit coupling a gap in r²SCAN+rVV10 is usually too narrow, so it needn't be nearer the real one than the gap without."], "values": {"sites": {"K1": {"Vzz_1e21_V_per_m2": -0.079, "asymmetry": 0.8, "isotope": "39K", "quadrupole_coupling_size_MHz": 0.115, "highest_NQR_line_MHz": 0.063}, "K2": {"Vzz_1e21_V_per_m2": -0.082, "asymmetry": 0.37, "isotope": "39K", "quadrupole_coupling_size_MHz": 0.119, "highest_NQR_line_MHz": 0.061}, "Tl": {"Vzz_1e21_V_per_m2": -0.22, "asymmetry": 0.16}, "In": {"Vzz_1e21_V_per_m2": -0.075, "asymmetry": 0.44, "isotope": "115In", "quadrupole_coupling_size_MHz": 1.39, "highest_NQR_line_MHz": 0.229}, "I1": {"Vzz_1e21_V_per_m2": 1.32, "asymmetry": 0.34, "Vzz_axis": "at 34° to its shortest bond (to In)", "isotope": "127I", "quadrupole_coupling_size_MHz": 21.9, "highest_NQR_line_MHz": 6.44}, "I2": {"Vzz_1e21_V_per_m2": 0.94, "asymmetry": 0.06, "Vzz_axis": "at 54° to its shortest bond (to K)", "isotope": "127I", "quadrupole_coupling_size_MHz": 15.6, "highest_NQR_line_MHz": 4.67}, "I3": {"Vzz_1e21_V_per_m2": 1.24, "asymmetry": 0.72, "Vzz_axis": "at 48° to its shortest bond (to In)", "isotope": "127I", "quadrupole_coupling_size_MHz": 20.6, "highest_NQR_line_MHz": 5.71}}}, "structure": {"cell": {"a": 21.578, "b": 4.922, "c": 9.911, "beta": 103.85}, "sites": [["K", "2a", 0, 0, 0], ["K", "4i", 0.3332, 0, 0.6665], ["Tl", "4i", 0.3335, 0, 0.1668], ["In", "2c", 0, 0, 0.5], ["I", "4i", 0.1665, 0, 0.5824], ["I", "4i", 0.1664, 0, 0.0843], ["I", "4i", 0.4996, 0, 0.7493]], "relaxed_in": "r²SCAN+rVV10", "starting_structure": "a calculated one from the Alexandria database"}, "ground_state": {"method": "r²SCAN+rVV10", "program": "dft", "energy_above_hull_meV_per_atom": 25, "magnetic_order": "none"}, "notes_on_the_results": {"notes": ["By Löwdin's projections, I1's p orbital along the axis of Vzz holds 1.83 electrons, and the two across it 1.83 each on average; I2's p orbital along the axis of Vzz holds 1.83 electrons, and the two across it 1.83 each on average; I3's p orbital along the axis of Vzz holds 1.83 electrons, and the two across it 1.83 each on average. These counts move charge from anions to cations, so they compare only between sites with like neighbours, and to about 0.03 electron. In our tests an imbalance of under 0.2 electron followed the gradient poorly."]}, "run_times": {"this_property": ["r²SCAN+rVV10 single point with electric field gradients (12 atoms, 96 k-points): 20 s on 16 vCPUs (Intel Xeon).", "r²SCAN+rVV10 single point (12 atoms, 96 k-points): 33 s on 16 vCPUs (Intel Xeon).", "Together these used 14 vCPU-minutes."]}}